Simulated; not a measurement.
{"formula": "BaTiO3", "space_group": "C222_1", "property": "doping limits", "method": {"name": "r²SCAN supercells of the charged native defects, at one k-point, corrected for their size, and set against HSE06's band edges", "program": "VASP 6.6.1, with our DFT code for the band edges and the permittivity, and pydefect 0.10.1 for the correction", "known_error": "Where two crystals' limits differed by 0.75 eV or more, the one with the lower value had reached the higher measured carrier density in 26 of 26 p-type pairs, mostly against three oxides, and 36 of 47 n-type ones, and in wide gaps the limits can be too hopeful by 0.7 eV or more."}, "notes": ["A limit is the Fermi level at which the first of these native defects costs nothing, and says nothing of whether a dopant dissolves or is shallow.", "Aligned by the mean electrostatic potential, HSE06's valence-band top lies 0.72 eV below r²SCAN's, and its conduction-band bottom 0.42 eV above r²SCAN's, whose gap is 2.47 eV with the supercell's settings. HSE06 can make a gap this wide too narrow, and both limits too hopeful. In our tests the limits were up to 0.7 eV too hopeful in main-group oxides and nitrides, and the gaps fell shortest in salts, while those of titanates and a tantalate were about right. The chemical potentials are bounded by the crystal's competing phases, calculated in our DFT code with r²SCAN at 0 K, and by O₂ at 1000 K and 1 bar, with free energies from CODATA and the NIST-JANAF tables. Any lower form of its own formula is ignored.", "The remaining notes are on the crystal's structure and ground state.", "The crystal lies 6 meV per atom above another structure of this formula, a measured one (COD 9016624) in space group R3m.", "A real form can lie above another if it is made at high pressure or temperature. DFT can also misrank two forms, as r²SCAN puts rutile above anatase, and hcp Co above bcc.", "The gap in r²SCAN is typically 20 to 30% too narrow, by our tests."], "values": {"host_band_gap_eV": 3.6, "p_type_limit_above_valence_band_eV": 1.34, "n_type_limit_below_conduction_band_eV": -0.6, "growth_for_these_limits": "the best for each doping", "are_only_lower_bounds": true}, "structure": {"cell": {"a": 5.764, "b": 9.914, "c": 13.987}, "sites": [["Ba", "4b", 0, 0.0009, 0.25], ["Ba", "8c", 0.0146, 0.3343, 0.0966], ["Ti", "4a", 0.0271, 0, 0], ["Ti", "8c", 0.0237, 0.3314, 0.8461], ["O", "4b", 0, 0.5208, 0.25], ["O", "8c", 0.0004, 0.1644, 0.9196], ["O", "8c", 0.2244, 0.2557, 0.7532], ["O", "8c", 0.2473, 0.0822, 0.0806], ["O", "8c", 0.2489, 0.0844, 0.4191]], "relaxed_in": "r²SCAN", "starting_structure": "a calculated one from the Materials Project"}, "ground_state": {"method": "r²SCAN", "program": "our DFT code", "energy_above_hull_meV_per_atom": 6, "magnetic_order": "none"}, "notes_on_the_results": {"notes": ["The limits are from vacancies of Ba, Ti and O; interstitial Ba, Ti and O; the antisites O on Ba, O on Ti, Ba on O, Ti on O and Ti on Ba. Of the sites of O, only three were calculated. Net charges are in brackets, with any spin. With its electrons paired, each is taken at its usual charges, or, if it has none, at growing charges of both signs, up to one that is too great for it, and beyond 4 only as far as its ions' full charges lead. Unpaired electrons are tried where one of those states has a level for them. A listed state needn't be the defect's stable one anywhere in the gap, and at a high charge may include carriers that the host traps beside it. The supercell has 90 atoms, and its images lie 9.9 Å apart. There, at one mean-value k-point, away from Γ, VASP relaxed 95 defect structures with PBEsol, and then, with r²SCAN, each defect's best at each charge that it held. A relaxation stops, often at its first step in the second functional, once it is predicted to gain under 4 meV more in the first or 8 meV in the second, and that gain is counted. One that runs out of steps may have up to 50 meV left. The size correction (after Kumagai and Oba) uses a static permittivity taken as 29 to over 200 by axis. In our DFT code's perturbation theory with r²SCAN a polar vibration is too near zero in frequency to fix the permittivity, and that vibration is taken as real and very soft.", "p-type limit: 1.34 eV, counted from the valence-band top into the gap. With the Fermi level there, the O vacancy (2+) costs nothing. This is in the growth that favours p-type doping most, with chemical potentials, counted from the elements at 0 K, of −4.90 eV for Ba, −8.81 eV for Ti and −1.10 eV for O, in equilibrium with O₂ gas at 1000 K and 1 bar and solid Ba₄Ti₃O₁₀ from the Materials Project.", "In that growth, with the Fermi level at the valence-band top, the formation energies, in the order in which the donors would pin it, are −2.68 eV for the O vacancy (2+), −2.93 eV for Ti on O (6+), −0.04 eV for interstitial Ti (4+), −0.01 eV for Ti on Ba (2+), 0.10 eV for Ti on O (5+, spin 1/2), 0.14 eV for Ba on O (4+), 2.46 eV for interstitial Ti (3+, spin 1/2), 3.49 eV for Ti on O (4+, spin 1), 4.52 eV for interstitial Ba (3+, spin 1/2), 3.32 eV for O on Ba (2+), 7.65 eV for Ti on O (3+, spin 1/2), 5.76 eV for interstitial Ba (2+) and 11.06 eV for Ti on O (2+). Around the O vacancy (2+), its 2 nearest Ti (at first 1.99 Å away) move about 0.15 Å outwards.", "n-type limit: −0.60 eV, counted from the conduction-band bottom into the gap, and so inside the band. Only with the Fermi level there would the Ti vacancy (4−) cost nothing. In a gap this wide, the error in that edge leaves it open whether n-type doping is hindered. This is in the growth that favours n-type doping most, with chemical potentials, counted from the elements at 0 K, of −0.64 eV for Ba, −0.29 eV for Ti and −5.36 eV for O, in equilibrium with solid Ba₄Ti₃O₁₀ from the Materials Project and solid Ti₂O from the Materials Project.", "In that growth, with the Fermi level at the conduction-band bottom, the formation energies, in the order in which the acceptors would pin it, are 2.39 eV for the Ti vacancy (4−), 5.85 eV for O on Ba (4−), 2.94 eV for the Ba vacancy (2−), 9.09 eV for O on Ti (6−), 9.62 eV for O on Ti (5−, spin 1/2), 4.29 eV for interstitial O (2−), 9.36 eV for O on Ti (4−), 8.33 eV for O on Ba (3−, spin 1/2), 11.54 eV for O on Ti (3−, spin 1/2), 9.43 eV for O on Ba (2−), 13.63 eV for O on Ti (2−), 11.37 eV for O on Ba (−, spin 1/2) and 15.92 eV for O on Ti (−, spin 1/2). Where a defect costs more at a greater charge, by these energies it never takes that charge with the Fermi level in the gap. Around the Ti vacancy (4−), its 6 nearest O (at first 1.86 to 2.13 Å away) move about 0.2 Å outwards.", "O on Ba (4+), O on Ba (3+), O on Ti (2+) and O on Ti (+) are left out, since each doesn't hold that charge here, and takes electrons from the valence band or from distant atoms. Ba on O (2+), interstitial O (−), Ba on O (2−), Ba on O (−), Ti on O (2−) and Ti on O (−) are left out, since each doesn't hold that charge here, and gives electrons to the conduction band or to distant atoms. O on Ba (+) is left out, since it gave no energy, so a limit may in truth lie deeper in the gap. Whether a defect holds a charge was tested only in PBEsol or r²SCAN, so a state that is left out might be held with the Fermi level between r²SCAN's band edge and HSE06's. The n-type limit lies beyond r²SCAN's own band edge, so such a state could pin the Fermi level sooner. One of the runs for O on Ba (4−) gave no usable energy, so a cheaper form may have been missed. A hole or an electron in a wide orbital that is made of a band's own states is taken to move with that band's edge from r²SCAN to HSE06. The formation energies above include that change, which is 0.42 eV for Ti on O (4+, spin 1)."]}, "run_times": {"this_property": ["Our DFT code, r²SCAN single point (30 atoms, 24 k-points): 22 s on 4 vCPUs (AMD EPYC).", "Our DFT code, HSE06 single point (30 atoms, 32 k-points): 3.1 min on 16 vCPUs (AMD EPYC).", "Our DFT code, r²SCAN single point with band energies (30 atoms, 75 k-points, bands at 4 k-points): 14 s on 16 vCPUs (AMD EPYC).", "Our DFT code, r²SCAN DFPT Γ-point phonons, permittivity and Born charges with their ground state (30 atoms, 48 k-points, further k-points of its own for the field's response): 2.5 min on 16 vCPUs (AMD EPYC).", "Our DFT code, r²SCAN DFPT Γ-point phonons with their ground state (30 atoms, 192 k-points): 8.7 min on 16 vCPUs (AMD EPYC).", "pydefect, finite-size charge corrections, 120 runs: 2 to 7 s each on 4 vCPUs, summing to 6.1 min.", "Its runs, timed or not, include those on the perfect crystal, and any on an element, but not those behind its hull of competing phases."]}}